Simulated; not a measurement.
{"formula": "Co4Ir", "space_group": "I4/m", "property": "relaxed structure and formation energy", "method": {"name": "r²SCAN", "program": "dft", "known_error": "On magnetic metals in our tests, it missed measured formation enthalpies by 0.08 eV per atom and volumes by 2% on average. Its competing phases and elements may have used one too. Put on one zero, their energies agreed within 0.13 meV per atom in nine of ten, but about one magnetic run in fifty ended in another state."}, "notes": ["A learned potential took the relaxation's first steps, and DFT finished it. No distortion of lower symmetry was looked for, except any that an order of spins or orbitals brings, so the crystal may be unstable against one.", "The values with spin–orbit coupling rest on a further run, with no atom moved and the spins started along c. All the others leave it out.", "The hull is built from a list of measured and predicted phases of these elements, in the same method. Most of those were relaxed by a learned potential and then loosely by DFT, which in a few left the potential's cell as it was.", "In our tests the cohesive energies of 22 transition metals missed by 0.4 eV per atom on average, and a compound carries its elements' errors in proportion.", "The states at the Fermi level are averaged over about 0.1 eV.", "The formation energy is relative to ferromagnetic fcc Co (lower in r²SCAN than its usual form) and fcc Ir.", "Our list of phases has no other structure of this formula, so none was compared.", "r²SCAN puts the magnetic metals Cr, Fe and Co too low in energy beside many of their compounds, so one that has been made can seem unstable, most of all where that element is among its competing phases. In our tests, the formation energies of CoSb, Co₂P, Zr₂Co, HfCo₂, FeGe, FeSi and Cr₃Si lay about 0.1 to 0.2 eV per atom above measured ones, but those of Pt's alloys with Cr or Fe (CrPt₃, FePt, FePt₃ and Fe₃Pt) lay about as far below.", "The magnetic orders were compared without spin–orbit coupling, which is strong on Ir, and can change which is lowest.", "r²SCAN can give a metal moments that are too large, or that the real one lacks, and can choose the wrong order."], "structure": {"cell": {"a": 5.714, "c": 3.61}, "sites": [["Co", "8h", 0.1956, 0.4016, 0], ["Ir", "2a", 0, 0, 0]], "relaxed_in": "r²SCAN", "before_relaxation": {"source": "a calculated one from the Alexandria database", "space_group": "I4/m", "cell": {"a": 5.712, "c": 3.606}, "sites": [["Co", "8h", 0.1954, 0.4023, 0], ["Ir", "2a", 0, 0, 0]]}}, "values": {"formation_energy_eV_per_atom": 0.023, "energy_above_hull_meV_per_atom": 23, "cohesive_energy_eV_per_atom": 5.18, "band_gap_eV": 0.0, "states_at_fermi_level_per_eV_per_atom": 0.72, "unenhanced_sommerfeld_coefficient_mJ_per_K2_per_mol_of_atoms": 1.69, "density_g_per_cm3": 12.06, "volume_Å3_per_atom": 11.79, "magnetic_order": "ferromagnetic", "kind_of_order_is_decided_in_this_method": true, "net_moment_μB_per_formula_unit": 8.63, "formation_energy_with_spin_orbit_eV_per_atom": 0.022, "band_gap_with_spin_orbit_eV": 0.0, "states_at_fermi_level_with_spin_orbit_per_eV_per_atom": 0.74, "dimensions_of_bonding": 3, "is_polar": false, "nearest_neighbours_Å": {"Co–Co": 2.5, "Co–Ir": 2.55}, "neighbours": {"Co": "9 Co at 2.50 to 2.59 Å and 3 Ir (1 at 2.55 and 2 at 2.57 Å) [cuboctahedron]", "Ir": "12 Co (4 at 2.55 and 8 at 2.57 Å) [cuboctahedron]"}, "shortest_distances_of_other_pairs_Å": {"Ir–Ir": 3.61}, "lowest_mixture_of_other_formulas": [{"formula": "Co", "share_of_atoms": 0.8}, {"formula": "Ir", "share_of_atoms": 0.2}], "energy_above_that_mixture_meV_per_atom": 23}, "notes_on_the_results": {"notes": ["The relaxed crystal is itself among the listed phases, one from Alexandria."]}, "run_times": {"relaxation_and_ground_state": ["The learned potential PET-OMat, first guess at the structure, which DFT may not use (5 atoms): 9 s on 4 vCPUs (AMD EPYC).", "r²SCAN single point, 7 runs: from 4 s (5 atoms, 160 k-points, spin-polarised) to 60 s (5 atoms, 768 k-points, spin-polarised, light settings) on 4 vCPUs (AMD EPYC), summing to 2.0 min.", "r²SCAN single point, 5 runs (spin-polarised): from 10 s (10 atoms, 384 k-points, light settings) to 22 s (20 atoms, 360 k-points) on 16 vCPUs (AMD EPYC), summing to 67 s.", "r²SCAN relaxation, 4 runs (spin-polarised): from 10 s (5 atoms, 768 k-points, 6 steps) to 17 s (20 atoms, 200 k-points, 7 steps) on 16 vCPUs (AMD EPYC), summing to 51 s.", "r²SCAN single point, 2 runs (spin-polarised, light settings): 28 s (5 atoms, 768 k-points) and 49 s (10 atoms, 384 k-points) on 4 vCPUs (AMD EPYC).", "r²SCAN single point (10 atoms, 384 k-points, spin-polarised, light settings): 40 s on 16 vCPUs (AMD EPYC).", "r²SCAN single point with band energies (5 atoms, 1,440 k-points, bands at 537 k-points, spin-polarised): 15 s on 16 vCPUs (AMD EPYC).", "r²SCAN single point with density of states (5 atoms, 375 k-points, 3,000-point k-mesh for the density of states, spin-polarised): 10 s on 16 vCPUs (AMD EPYC).", "r²SCAN+SOC single point with density of states (5 atoms, 375 k-points, 3,000-point k-mesh for the density of states): 46 s on 16 vCPUs (AMD EPYC).", "Together these used 75 vCPU-minutes."]}}